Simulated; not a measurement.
{"formula": "RbMnP2O7", "space_group": "P2_1/c", "property": "surface energy and band edges", "of": {"face": "(0 0 1)", "termination": "half a plane of O, with O at 0.22 Å, Rb at 0.40 Å, P at 1.45 Å, PO at 1.65 Å, O at 1.94 Å, Mn2O6 at 2.13 Å, O at 2.33 Å, PO at 2.62 Å, P at 2.81 Å, Rb at 3.87 Å, O at 4.05 Å and 2 O at 4.23 Å beneath it as cut"}, "method": {"name": "r²SCAN+U (U = 1.7 eV on Mn) on a slab, with HSE06 for the band edges that are marked so", "program": "dft", "known_error": "Magnets with a gap are untested, and on ten faces of other crystals ionisation energies were on average 0.8 eV too low in r²SCAN and 0.4 eV off in HSE06, and up to 1.7 and 1.1 too low. No slab in those tests had a U."}, "notes": ["The slab was started in the crystal's magnetic order, and no other was tried at the face.", "The moments are sizes, for each element's outermost atoms, however deep those lie. Each is within a sphere whose radius is about 0.4 of its atom's shortest bond, so a change in that bond at the face changes the value by that alone.", "The cut leaves half of one plane on each side, and a face that ends in a whole plane can have very different values.", "The cut breaks 8.3 Rb–O (2.86 to 3.29 Å) and 5.6 Mn–O (2.13 to 2.23 Å) bonds per nm², for the two new faces together.", "In the slab's middle, the orbitals that have a U started from the crystal's own filling. Near its faces they went on from a thinner slab's, which had started from that too. The free atoms were slightly shaken. The outer ions' other fillings weren't searched, and one may lie lower.", "The slab is bare and stoichiometric. A learned potential (PET-OMat) chose its cut and starting positions, from which r²SCAN+U relaxed it, with its middle held. A reconstruction may have been missed.", "The remaining notes are on the crystal's structure and ground state.", "In our tests on oxides, the gap in r²SCAN with a U missed measured ones by 0.5 eV on average, and was about as often too wide as too narrow.", "r²SCAN+U can choose the wrong magnetic order, or give one to a crystal that really has none."], "caution": "Some of these results are doubtful; see the notes after them.", "values": {"surface_energy_J_per_m2": 0.33, "ionisation_energy_eV": 7.19, "electron_affinity_eV": 5.68, "ionisation_energy_hse06_eV": 8.18, "electron_affinity_hse06_eV": 5.04, "gap_at_face_eV": 1.52, "tensile_surface_stress_averaged_over_directions_N_per_m": 0.5, "outer_atoms_move_out_from_slab_middle_A": {"O": -0.04}, "moment_within_spheres_of_topmost_atoms_μB": {"Mn": 3.33}, "their_moment_within_spheres_in_the_crystal_μB": {"Mn": 3.38}}, "structure": {"cell": {"a": 7.395, "b": 9.727, "c": 8.714, "beta": 105.44}, "sites": [["Rb", "4e", 0.1815, 0.1874, 0.0436], ["Mn", "4e", 0.2363, 0.6008, 0.2567], ["P", "4e", 0.131, 0.5952, 0.8312], ["P", "4e", 0.4341, 0.6311, 0.69], ["O", "4e", 0.0121, 0.5029, 0.2732], ["O", "4e", 0.0868, 0.7381, 0.7544], ["O", "4e", 0.1441, 0.5922, 0.0038], ["O", "4e", 0.3259, 0.6038, 0.5218], ["O", "4e", 0.3298, 0.5497, 0.805], ["O", "4e", 0.3653, 0.0758, 0.7625], ["O", "4e", 0.4447, 0.7173, 0.2439]], "relaxed_in": "r²SCAN+U (U = 1.7 eV on Mn)", "starting_structure": "a calculated one from the Materials Project", "slab": {"atoms": 132, "thickness_A": 25.2, "surface_cell": {"a": 7.39, "b": 9.73, "gamma": 90.0}}}, "ground_state": {"method": "r²SCAN+U", "program": "dft", "energy_above_hull_meV_per_atom": 0, "magnetic_order": "antiferromagnetic"}, "notes_on_the_results": {"notes": ["In HSE06 the crystal and the slab may have their open shells in different states, so its band edges are less sure."]}, "run_times": {"this_property": ["The learned potential PET-OMat, first guess at the structure, which DFT may not use (44 atoms): 17 s on 4 vCPUs (AMD EPYC).", "The learned potential PET-OMat, screening and relaxations of candidate slabs, 4 runs: from 4.2 min (at most 96 atoms, 1 face) to 17 min (at most 200 atoms, 7 faces) on 16 vCPUs, summing to 42 min.", "r²SCAN+U relaxation in a fixed cell, 11 runs (spin-polarised): from 72 s (44 atoms, 30 k-points, 7 steps) to 7.2 min (132 atoms, 9 k-points, cell with vacuum, 8 steps) on 16 vCPUs, summing to 40 min.", "r²SCAN+U single point, 14 runs (spin-polarised): from 29 s (44 atoms, 3×3×3 k-mesh) to 7.8 min (132 atoms, 12 k-points, cell with vacuum) on 16 vCPUs, summing to 30 min.", "r²SCAN+U single point with band energies, 4 runs (spin-polarised): from 24 s (44 atoms, 20 k-points, bands at 1 k-point) to 8.8 min (132 atoms, 12 k-points, bands at 17 k-points, cell with vacuum) on 16 vCPUs (AMD EPYC), summing to 22 min.", "HSE06 single point with band energies (44 atoms, 20 k-points, bands at 2 k-points, spin-polarised): 3.4 min on 32 vCPUs (Intel Xeon).", "HSE06 single point, 2 runs (88 atoms, 4 k-points, spin-polarised, cell with vacuum): 2.8 to 3.0 h each on 32 vCPUs (Intel Xeon).", "HSE06 single point, unfinished (88 atoms, 4 k-points, spin-polarised, cell with vacuum): 5.0 h on 32 vCPUs (Intel Xeon).", "Together these used 381 vCPU-hours.", "These runs were for 3 cuts of its faces together."]}}